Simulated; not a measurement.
{"formula": "SrCo2V2O8", "space_group": "I4_1cd", "property": "altermagnetism and spin splitting", "method": {"name": "r²SCAN+U (U = 2.3 eV on Co and 1 eV on V)", "program": "dft", "known_error": "Its classing of a given order agreed with a second analysis for all 137 antiferromagnets in our tests, and r²SCAN overstated the largest splitting by 40% in the one metal that we set against photoemission (Yang et al., arXiv:2405.12575)."}, "notes": ["These values belong to the calculated collinear order, which may well not be the real one, and another order would have others.", "A mean splitting is over a k-mesh with points where symmetry allows no splitting, which in our tests made it typically 5% too low, and can hide most of a small one.", "The remaining notes are on the crystal's structure and ground state.", "In our tests on oxides, the gap in r²SCAN with a U missed measured ones by 0.5 eV on average, and was about as often too wide as too narrow.", "r²SCAN+U can choose the wrong magnetic order, or give one to a crystal that really has none."], "caution": "Some of these results are doubtful; see the notes after them.", "values": {"is_altermagnet": true, "largest_spin_moment_within_a_sphere_μB": 2.58, "wave_type": "d", "mean_splitting_in_the_top_1_eV_of_filled_states_eV": 0.016, "mean_splitting_in_the_bottom_1_eV_of_empty_states_eV": 0.014, "largest_splitting_in_those_filled_states_eV": 0.157, "is_clearly_below_other_sorts_of_order": false, "best_other_order_less_best_altermagnet_meV_per_magnetic_atom": 0.0}, "structure": {"cell": {"a": 12.256, "c": 8.457}, "sites": [["Sr", "8a", 0, 0, 0], ["Co", "16b", 0.1666, 0.1702, 0.2883], ["V", "16b", 0.0796, 0.2616, 0.9178], ["O", "16b", 0.0007, 0.173, 0.3197], ["O", "16b", 0.0035, 0.3554, 0.5076], ["O", "16b", 0.1559, 0.1831, 0.048], ["O", "16b", 0.1594, 0.332, 0.782]], "relaxed_in": "r²SCAN+U (U = 2.3 eV on Co and 1 eV on V)", "starting_structure": "a calculated one from the Materials Project"}, "ground_state": {"method": "r²SCAN+U", "program": "dft", "energy_above_hull_meV_per_atom": 0, "magnetic_order": "antiferromagnetic"}, "notes_on_the_results": {"notes": ["In the calculated order, spins are opposed in all of the Co–Co pairs at 2.91 Å. The real crystal's pattern can be another.", "It is an altermagnet, of d-wave type. No translation or inversion takes one spin's atoms to the other's, but a fourfold screw rotation does. So the two spins' bands are split, with a sign that changes across two surfaces through Γ. Of the orders that were searched, the best that isn't an altermagnet lies within 0.5 meV per Co of it, which is too close to rank. That compares the best order of each sort on the structure and k-points of the search's rougher runs, and so leaves out what each gains by relaxing. An order that alternates from cell to cell is no altermagnet. For each of the 3 distinct ways to double the cell, the one that is most like this order was also run, with no atom moved from this order's own relaxed structure. The lowest of those, which alternates across the (100) planes, lies within 0.5 meV per Co of it, which is too close to rank. The energy that is given for the best other order counts the lowest of the doubled cells too.", "The splittings leave out spin–orbit coupling, and are between each band and the same band of the other spin at its k-point. The largest splitting found in the top 1 eV of the filled states is 0.16 eV, between −0.94 and −0.79 eV from the valence top, at the zone-boundary point k = (0.5, 0.5, 0). Bands are paired in order of energy, which understates a splitting where they cross. Here k is in the reciprocal axes of the conventional cell."]}, "run_times": {"this_property": ["r²SCAN+U single point, 4 runs (spin-polarised): from 42 s (52 atoms, 32 k-points) to 4.5 min (104 atoms, 16 k-points) on 16 vCPUs (AMD EPYC), summing to 8.6 min."]}}